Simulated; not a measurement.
{"formula": "SrZn11", "space_group": "I4_1/amd", "property": "orbital make-up of the electronic states", "method": {"name": "r²SCAN, with Löwdin's projections of the states", "program": "our DFT code", "known_error": "In our tests on 61 crystals, our DFT code and VASP agreed within 0.05 eV on a centre and 1 point on a share nine times in ten, but another choice of orbitals often changes a share by 10 to 60% of itself, and typically moves a centre by 0.1 eV, or by 0.3 for an early metal's d and 0.7 for a metal's p."}, "notes": ["Our DFT code projects the states on free atoms' orbitals, made orthogonal by Löwdin's method, and our own script averages over energy, so counts and shares are approximate.", "A shell's centre is the mean energy of the middle 80% of its filled states, over all its element's atoms, and its marks are the means around their 10% and 90% points. Its count includes its share of the bonds, so a formally empty shell has one too.", "In our tests against measurement (in arXiv:1505.05245 and arXiv:2007.11150), r²SCAN put the d states of Zn and Cd 1.6 to 3.2 eV too high.", "Energies are from the Fermi level, and states are counted down to −17 eV. A shell may have gaps between its marks, so its centre is a mean and needn't be a level. Weight in a distant band can pull a mark far out, and the centre too.", "Densities of states are of both spins, and are converged to about 5%, except beside narrow peaks and in dips. Those at the Fermi level are averaged over about 0.1 eV, so beside a steep edge they take in its tail.", "The empty d shell of Sr is projected on for the shares, and not for the counts.", "The d shell of Sr is wide enough to take in part of the neighbours' states, so its weight at the Fermi level can be too high."], "caution": "Some of these results are doubtful; see the notes after them.", "values": {"filled_shells": {"Zn 3d": {"electrons_per_atom": 10.0, "centre_eV": -7.84, "lower_mark_eV": -8.5, "upper_mark_eV": -7.3}}, "states_at_the_fermi_level_per_eV_per_atom": 0.16, "mean_states_per_eV_per_atom_in_ranges_from_the_fermi_level": {"−1.5 to 0 eV": 0.28, "−0.3 to 0 eV": 0.19, "0 to 0.3 eV": 0.16, "0 to 1.5 eV": 0.23}, "shares_at_the_fermi_level_percent": {"Sr 4d": 20, "Zn 3d": 2, "the rest": 77}, "states_at_the_fermi_level_per_eV_per_atom_of_its_element": {"Sr 4d": 0.4, "Zn 3d": 0.004}}, "structure": {"origin_choice": 2, "cell": {"a": 10.594, "c": 6.801}, "sites": [["Sr", "4a", 0, 0.75, 0.125], ["Zn", "4b", 0, 0.25, 0.375], ["Zn", "8d", 0, 0, 0.5], ["Zn", "32i", 0.1231, 0.0431, 0.1817]], "relaxed_in": "r²SCAN", "starting_structure": "a measured one from the Crystallography Open Database"}, "ground_state": {"method": "r²SCAN", "program": "our DFT code", "energy_above_hull_meV_per_atom": 16, "magnetic_order": "none"}, "notes_on_the_results": {"notes": ["Within 1.5 eV of the Fermi level the density of states, per eV and atom and averaged over about 0.1 eV, is highest (0.42) at −1.20 eV. Within 1.5 eV of the Fermi level it is lowest (0.16) at +0.10 eV.", "The rest of the states lies in shells that aren't named, such as most elements' outer s, or in no orbital, as between the atoms. At the Fermi level it is so large that the named shells are a poor description. Most metals' empty p shells aren't projected on, so their neighbours' counts and shares take in part of that weight."]}, "run_times": {"this_property": ["Our DFT code, r²SCAN single point with density of states, 2 runs (24 atoms, 6×6×6 k-mesh, 12×12×12 k-mesh for the density of states): 54 to 68 s each on 16 vCPUs (AMD EPYC).", "Of these, the runs added for the analysis of the shells (methods run: r²SCAN) used 18 vCPU-minutes.", "Of these, the runs added for the analysis of the Fermi level (methods run: r²SCAN) used 14 vCPU-minutes.", "A calculation may also rest on runs that weren't added for it."]}}